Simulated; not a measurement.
{"formula": "KNOF2", "space_group": "Pnma", "property": "Seebeck coefficient against doping and temperature", "of": {"carriers": "electrons"}, "method": {"name": "Boltzmann equation at a constant relaxation time, on r²SCAN's bands with spin–orbit coupling", "program": "The DFT code and BoltzTraP2 26.3.1", "known_error": "In our only tests with gaps over 1 eV in r²SCAN, on three oxides and TiCoSb, whose gaps reach 2.2 eV, it fell short of all 14 measured coefficients, typically by a third."}, "notes": ["BoltzTraP2 interpolated the bands from 63 k-points that symmetry leaves distinct, and misses further points near the edges by about 2 meV.", "Each mass is that of one parabolic band with as many electrons and the same conductivity or Seebeck coefficient.", "The values without an axis are for grains of all orientations side by side.", "While one sign of carrier conducts, the coefficient depends on how the relaxation time changes with energy, and not on its length. The second set of values has scattering in proportion to the density of states, which in doped crystals missed measurements by more, nearly always falling short, and sometimes had the wrong sign.", "Doping only moves the Fermi level in the static crystal's bands, which is crude at 10²¹ per cm³. Phonon drag and polarons are left out, and whether the crystal can be so doped or so heated isn't calculated.", "The remaining notes are on the crystal's structure and ground state.", "The gap in r²SCAN is typically 20 to 30% too narrow, by our tests."], "caution": "Some of these results are doubtful; see the notes after them.", "values": {"net_doping_per_cm3": [1e+18, 1e+19, 1e+20, 1e+21], "seebeck_coefficient_microvolt_per_K": {"300 K": [-747, -549, -352, -162], "600 K": [-808, -610, -411, -213], "900 K": [-841, -643, -444, -246]}, "seebeck_coefficient_with_scattering_by_density_of_states_microvolt_per_K": {"300 K": [-688, -490, -295, -116], "600 K": [-765, -567, -369, -173], "900 K": [-808, -609, -411, -213]}, "seebeck_coefficient_by_axis_microvolt_per_K": {"a": {"300 K": [-738, -540, -343, -157], "600 K": [-807, -608, -410, -214], "900 K": [-842, -644, -446, -248]}, "b": {"300 K": [-751, -553, -356, -168], "600 K": [-815, -617, -419, -221], "900 K": [-848, -650, -451, -252]}, "c": {"300 K": [-747, -549, -352, -160], "600 K": [-802, -604, -406, -207], "900 K": [-835, -636, -438, -239]}}, "conductivity_over_relaxation_time_1e18_per_ohm_m_s": {"300 K": [0.0037, 0.037, 0.37, 3.5], "600 K": [0.0026, 0.026, 0.26, 2.4], "900 K": [0.0018, 0.018, 0.18, 1.7]}, "conductivity_over_relaxation_time_by_axis_1e18_per_ohm_m_s": {"a": {"300 K": [0.002, 0.02, 0.2, 1.8], "600 K": [0.0013, 0.013, 0.13, 1.2], "900 K": [0.00092, 0.0092, 0.091, 0.85]}, "b": {"300 K": [0.0041, 0.041, 0.41, 3.9], "600 K": [0.003, 0.03, 0.3, 2.8], "900 K": [0.0022, 0.021, 0.21, 2.0]}, "c": {"300 K": [0.0051, 0.051, 0.51, 4.9], "600 K": [0.0035, 0.035, 0.35, 3.2], "900 K": [0.0024, 0.024, 0.23, 2.2]}}, "fermi_level_above_the_conduction_band_bottom_eV": {"300 K": [-0.16, -0.1, -0.04, 0.03], "600 K": [-0.38, -0.27, -0.15, -0.02], "900 K": [-0.63, -0.45, -0.27, -0.09]}, "conductivity_mass_in_electron_masses": {"300 K": [7.5, 7.6, 7.6, 8.0], "600 K": [11, 11, 11, 12], "900 K": [16, 16, 16, 17]}, "seebeck_mass_in_electron_masses": {"300 K": [7.1, 7.1, 7.1, 6.9], "600 K": [5.7, 5.7, 5.7, 5.4], "900 K": [4.9, 4.9, 4.9, 4.7]}, "highest_power_factor_over_relaxation_time_1e10_W_per_m_K2_s": {"300 K": 9.3, "600 K": 11, "900 K": 10}, "doping_at_that_power_factor_per_cm3": {"300 K": 9e+20, "600 K": 1e+21, "900 K": 1e+21}, "seebeck_coefficient_at_that_power_factor_microvolt_per_K": {"300 K": -168, "600 K": -213, "900 K": -246}, "gap_of_these_bands_eV": 3.76}, "structure": {"cell": {"a": 6.838, "b": 6.279, "c": 7.309}, "sites": [["K", "4c", 0.1152, 0.25, 0.1172], ["N", "4c", 0.0191, 0.25, 0.7117], ["O", "4c", 0.0485, 0.25, 0.5628], ["F", "8d", 0.1739, 0.0186, 0.8156]], "relaxed_in": "r²SCAN", "starting_structure": "a calculated one from the Materials Project"}, "ground_state": {"method": "r²SCAN", "program": "dft", "energy_above_hull_meV_per_atom": 0, "magnetic_order": "none"}, "notes_on_the_results": {"notes": ["The electrons are so heavy that they may hop rather than move in bands, which the calculation assumes.", "The bands have a gap of 3.76 eV, against a gap of 3.77 eV without spin–orbit coupling.", "Within 0.3 eV of their bottom, the conduction bands have minima at Γ (one valley), at the zone-boundary point k = (0.5, 0, 0) (one valley, 0.06 eV higher), at the zone-boundary point k = (0, 0.5, 0) (one valley, 0.12 eV higher), at the zone-boundary point k = (0.5, 0.5, 0) (one valley, shared by 2 bands, 0.19 eV higher) and further off at other points. Here k is in the reciprocal axes of the conventional cell. Valleys with a barrier of under 15 meV between them count as one.", "The highest power factor is sought among the dopings of 10¹⁷ to 10²¹ per cm³ that give the coefficient the carriers' own sign, and leave the Fermi level within 0.5 eV of the gap. At 600 and 900 K it is still rising at one of those limits.", "The remaining notes are on the crystal's structure and ground state.", "The crystal's relaxation moved far from the starting structure."]}, "run_times": {"this_property": ["r²SCAN+SOC single point with band energies, 2 runs (20 atoms, 36 k-points): 30 s (bands at 35 k-points) and 35 s (bands at 68 k-points) on 16 vCPUs (AMD EPYC).", "BoltzTraP2, band interpolation and Boltzmann transport (20 atoms, 32 bands, 63 irreducible k-points): 7 s on 4 vCPUs (Intel Xeon).", "BoltzTraP2, band interpolation and search for valleys (20 atoms, 32 bands, 63 irreducible k-points): 2 s on 4 vCPUs (Intel Xeon).", "Together these used 18 vCPU-minutes."]}}